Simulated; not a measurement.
{"formula": "NaTlHfF6", "space_group": "P-31c", "property": "Bader charges", "method": {"name": "r²SCAN, with Bader's analysis of the density", "program": "our DFT code", "known_error": "In our tests on over 100 crystals, our DFT code's and VASP's mean charges of an element differed by 0.01 e in the median, and by about 0.3 e at most, in perchlorates, where our DFT code's match a calculation with all the electrons."}, "notes": ["A Bader charge is not an oxidation state: in a salt it's usually smaller, and in an alloy it also counts how the atoms share the space.", "Our own script averages the atoms' charges, and gives any maximum of the density on a bond between two like atoms of a non-metal or metalloid to those atoms.", "The values leave out spin–orbit coupling.", "The remaining notes are on the crystal's structure and ground state.", "The gap of a halide in r²SCAN is typically 25 to 35% too narrow, by our tests.", "With spin–orbit coupling a gap in r²SCAN is usually too narrow, so it needn't be nearer the real one than the gap without."], "values": {"mean_charges_e": {"Na": 0.91, "Tl": 0.93, "Hf": 2.89, "F": -0.79}, "mean_basin_volumes_Å3": {"Na": 8.3, "Tl": 32.8, "Hf": 9.8, "F": 18.1}}, "structure": {"cell": {"a": 5.847, "c": 11.385}, "sites": [["Na", "2c", "1/3", "2/3", 0.25], ["Tl", "2b", 0, 0, 0], ["Hf", "2d", "2/3", "1/3", 0.25], ["F", "12i", 0.0366, 0.3973, 0.6512]], "relaxed_in": "r²SCAN", "starting_structure": "a calculated one from the Alexandria database"}, "ground_state": {"method": "r²SCAN", "program": "our DFT code", "energy_above_hull_meV_per_atom": 36, "magnetic_order": "none"}, "notes_on_the_results": {"notes": ["The basins leave out 5% of the cell, where the density is under 0.001 electrons per bohr³."]}, "run_times": {"this_property": ["Our DFT code, r²SCAN single point with Bader charges (18 atoms, 150 k-points): 37 s on 4 vCPUs (Intel Xeon)."]}}